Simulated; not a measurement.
{"formula": "C6H5NO2S3", "space_group": "P2_1/c", "property": "band gap", "method": {"name": "HSE06, without phonons or spin–orbit coupling, but for the values that name the coupling", "program": "dft", "known_error": ""}, "notes": ["Coordinates of k are in the reciprocal axes of the conventional cell."], "structure": {"cell": {"a": 8.424, "b": 8.945, "c": 11.424, "beta": 110.19}, "sites": [["C", "4e", 0.0097, 0.1683, 0.3794], ["C", "4e", 0.1616, 0.2211, 0.0849], ["C", "4e", 0.1919, 0.5591, 0.9057], ["C", "4e", 0.2366, 0.033, 0.5066], ["C", "4e", 0.2763, 0.0979, 0.0691], ["C", "4e", 0.4307, 0.6975, 0.0769], ["H", "4e", 0.0356, 0.1776, 0.0712], ["H", "4e", 0.2118, 0.2287, 0.6775], ["H", "4e", 0.2313, 0.0558, 0.9736], ["H", "4e", 0.2767, 0.0053, 0.1314], ["H", "4e", 0.4058, 0.1376, 0.0908], ["O", "4e", 0.0932, 0.73, 0.654], ["O", "4e", 0.4617, 0.2151, 0.8653], ["N", "4e", 0.1372, 0.1588, 0.4931], ["S", "4e", 0.018, 0.0102, 0.2866], ["S", "4e", 0.2976, 0.727, 0.9191], ["S", "4e", 0.3968, 0.5221, 0.1405]], "relaxed_in": "r²SCAN+rVV10", "starting_structure": "a measured one from the Crystallography Open Database"}, "values": {"band_gap_eV": 3.73, "gap_type": "indirect", "valence_top_at": "Γ", "conduction_bottom_at": "zone-boundary point k = (0.5, 0, 0)", "least_direct_gap_eV": 3.77, "least_direct_gap_at": "Γ", "band_gap_with_spin_orbit_eV": 3.73}, "ground_state": {"method": "r²SCAN+rVV10", "program": "dft", "energy_above_hull_meV_per_atom": 235, "band_gap_eV": 2.91, "magnetic_order": "none"}, "notes_on_the_results": {"notes": ["Spin–orbit coupling doesn't change the gap in r²SCAN on this structure, and so is taken not to change HSE06's."]}, "run_times": {"this_property": ["HSE06 single point with band energies (68 atoms, 12 k-points, bands at 6 k-points): 38 s on 32 vCPUs (Intel Xeon).", "r²SCAN single point, 2 runs (68 atoms): 8 s (18 k-points) and 53 s (60 k-points) on 16 vCPUs.", "r²SCAN single point with band energies, 2 runs (68 atoms, 18 k-points): 30 s (bands at 63 k-points) and 52 s (bands at 30 k-points) on 16 vCPUs.", "r²SCAN+SOC single point with band energies (68 atoms, 18 k-points, with a search for the band edges over many further k-points): 35 s on 16 vCPUs (AMD EPYC).", "Together these used 68 vCPU-minutes.", "Of these, the runs added for a study of the band edges with spin–orbit coupling (methods run: r²SCAN, r²SCAN+SOC) used 47 vCPU-minutes.", "A calculation may also rest on runs that weren't added for it."]}}